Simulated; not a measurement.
{"material": "amorphous Zr₇₀Si₃₀ oxide", "nominal_atomic_percent": {"O": 66.67, "Si": 10.0, "Zr": 23.33}, "how_its_cells_were_made": "The learned potential PET-MAD-S 1.6 cooled 6 melts of about 100 atoms (starting temperature 3900 to 4300 K) at 85 to 94 K/ps, with its pressure corrected to DFT's, to 45% of their starting temperature, and then to 300 K in a few ps. VASP, in r²SCAN+rVV10 without spin, then relaxed each glass's atoms and volume at 0 K. Springs kept the hot anions from pairing. So fast a quench leaves more disorder than a real glass has, and the composition may really crystallise or unmix.", "cells": 6, "density": {"method": "The volume that VASP's r²SCAN+rVV10 gave after the learned potential's quench.", "known_error": "It was 4% from the measured density (root mean square) in 45 oxide glasses and dense films.", "g_per_cm3": 4.5}, "thermal_conductivity": {"method": "Calculated by the harmonic theory of Allen and Feldman, in r²SCAN+rVV10 without spin, by our plane-wave PAW DFT code. That relaxed each cell's atoms again at its volume, to 0.003 eV/Å, and found its force constants by perturbation theory, at 500 eV and Γ. They were interpolated to 4×4×4 wavevectors, with the long-ranged forces of the Born charges. A mode's diffusivity sums its couplings to the others by the heat flux, and we gave that sum's delta function a Gaussian's standard deviation of 1.2 meV, which is four spacings of the lower half of the modes. The modes have Bose–Einstein statistics, and the structure is frozen at every temperature. Anharmonicity, the long free paths of sound waves, any electrons' heat and a film's interfaces are left out.", "known_error": "It usually reads low, and it failed its check on films. For about 55 bulk oxide glasses at room temperature, it gave a median 0.8 of the measured value, and 0.65 to 1.1 for eight in ten. About a quarter of those were measured as diffusivities, which we multiplied by our own heat capacities. For 19 oxide and nitride films the median was 0.8 too, but that range was 0.5 to 1.6, and it predicted the changes between one laboratory's films no better than assuming none. In–Zn and In–Ga–Zn oxides read 0.45 to 0.75, and no oxide of Hf or Zr could be checked. Other temperatures are nearly unchecked, and the cold values can be much lower still, as Si₃N₄'s was at 100 K.", "numerical_tests": "In tests on three to fourteen oxide cells each, other k-points, a higher cutoff or HSE06 moved the value at 300 K by under 2%. Twice the atoms moved Al₂O₃'s by 2%, and SiO₂'s by −1 ± 8%. VASP's force constants, with our own sum, agreed within 3% in two cells.", "cautions": ["Some of these results are doubtful; see the notes after them."], "at_300_k_w_per_m_k": 0.88, "its_standard_error_over_the_cells": 0.02, "by_cell_at_300_k_w_per_m_k": {"1": 0.889, "2": 0.92, "3": 0.833, "4": 0.859, "5": 0.951, "6": 0.827}, "thermal_diffusivity_at_300_k_mm2_per_s": 0.385, "by_temperature_w_per_m_k": {"100 K": 0.434, "150 K": 0.607, "200 K": 0.73, "250 K": 0.817, "300 K": 0.88, "400 K": 0.96, "500 K": 1.01, "600 K": 1.03}, "notes_on_the_results": {"cautions": ["In cell 1, some interpolated modes away from Γ are imaginary, and are left out.", "In cell 1, halving or doubling the Gaussian changes the value at 100 K by 12%."]}}, "minimum_thermal_conductivity": {"method": "Cahill and Pohl's formula, for comparison, with the speeds of sound from Voigt's averages of VASP's r²SCAN+rVV10 elastic constants. For those a learned potential proposed how the ions follow a strain.", "known_error": "For about 75 oxides and nitrides, the value at 300 K was a median 1.0 times the measured one, and 0.7 to 1.6 for eight in ten. Such cells' Young's moduli average about a fifth under the measured ones, so the speeds are probably a tenth low.", "longitudinal_and_transverse_speeds_km_per_s": [5.65, 3.03], "at_300_k_w_per_m_k": 1.0, "at_high_temperature_w_per_m_k": 1.2}, "thermodynamics": {"method": "Our harmonic sums over the same r²SCAN+rVV10 modes of our DFT code, at constant volume.", "known_error": "They weren't checked against measurements. They leave out anharmonicity, expansion, the glass transition and the configurational entropy.", "heat_capacity_j_per_g_k": {"100 K": 0.192, "150 K": 0.302, "200 K": 0.389, "250 K": 0.456, "300 K": 0.506, "400 K": 0.575, "500 K": 0.617, "600 K": 0.643}, "vibrational_entropy_at_300_k_j_per_k_and_mole_of_atoms": 17.4, "zero_point_energy_mev_per_atom": 79.0}, "vibrations": {"method": "Our sums over the same harmonic r²SCAN+rVV10 modes and Allen–Feldman diffusivities of our DFT code, with the cells pooled. A participation ratio is 1 where all atoms share a mode's energy equally.", "known_error": "They weren't checked against measurements. In four cells of various glasses, VASP's wavenumbers agreed within about 5 cm⁻¹ (root mean square). So small a cell describes the lowest band poorly, and overstates a localised mode's participation ratio.", "columns": ["per cent of the modes", "their mean diffusivity in mm²/s", "per cent of the conductivity at 300 K", "their mean participation ratio at Γ", "per cent of the infrared intensity at Γ, by the Born charges of every cell"], "by_wavenumber_per_cm": {"0 to 100": [6.1, 0.763, 16.9, 0.29, 0.7], "100 to 200": [16.3, 0.494, 28.3, 0.37, 4.1], "200 to 300": [16.8, 0.381, 20.9, 0.44, 10.6], "300 to 400": [14.7, 0.299, 12.9, 0.43, 19.3], "400 to 500": [12.9, 0.276, 9.1, 0.36, 16.6], "500 to 600": [10.8, 0.271, 6.3, 0.32, 13.9], "600 to 700": [6.0, 0.302, 3.2, 0.26, 6.1], "700 to 800": [4.3, 0.175, 1.1, 0.15, 5.1], "800 to 900": [3.9, 0.114, 0.5, 0.09, 7.1], "900 to 1000": [4.9, 0.152, 0.6, 0.11, 9.3], "1000 to 1100": [2.8, 0.186, 0.3, 0.07, 6.5], "1100 to 1200": [0.4, 0.109, 0.0, 0.02, 0.8], "1200 to 1300": [0.1, 0.03, 0.0, 0.02, 0.1]}}, "dielectric_response": {"method": "Perturbation theory in r²SCAN+rVV10 by our DFT code, on a shifted 2×2×2 mesh, with the ions' part from the harmonic modes at Γ. One soft mode can dominate that part in a cell, so these are medians over every cell.", "known_error": "These weren't themselves checked against measurements. In 356 oxide cells both constants were a median 2% above those of a method in VASP, whose static constant erred by about 25% against measured oxides. That one was 1.6 to 1.8 times too high for five of nine films with much La or Zr, and only 0.4 to 0.6 of the four highest measured constants, those of Nb₂O₅, SrTa₂O₆, LaLuO₃ and a bismuth borate.", "electronic_dielectric_constant": 3.87, "static_dielectric_constant": 15.8, "mean_born_charges_e": {"O": -2.28, "Si": 3.56, "Zr": 4.98}}, "run_times": ["r²SCAN+rVV10 relaxation, perturbation theory with a field and Allen–Feldman sums in our DFT code, 6 runs (99 to 102 atoms): 441 to 584 s each on 16 vCPUs (AMD EPYC)."]}